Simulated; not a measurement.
{"formula": "LiAlBr4", "space_group": "I-4", "property": "spin–orbit splittings at the band edges", "method": {"name": "r²SCAN with spin–orbit coupling", "program": "dft", "known_error": "In our tests on 11 semiconductors with no atom heavier than tellurium, r²SCAN's split-off energies were typically 5% under the measured ones (in Carrier and Wei, arXiv:cond-mat/0403409), while its gaps are usually too narrow, and its spin splittings have had only one test against measurement (Sakano et al., arXiv:1205.3005)."}, "notes": ["The bands, and so the gap, were made self-consistent with spin–orbit coupling, with no atom moved.", "Coordinates of k are in the reciprocal axes of the conventional cell.", "The remaining notes are on the crystal's structure and ground state.", "The gap of a halide in r²SCAN+rVV10 is typically 25 to 35% too narrow, by our tests."], "values": {"r²SCAN_gap_without_the_coupling_eV": 5.15, "r²SCAN_gap_with_the_coupling_eV": 5.1, "valence_top_at": "zone-boundary point k = (0.5, 0.5, 0)", "conduction_bottom_at": "Γ", "valence_spin_splitting_meV": 0, "valence_spin_splitting_coefficient_α_eV_Å": 0.1, "conduction_spin_splitting_meV": 0, "conduction_spin_splitting_coefficient_α_eV_Å": "under 0.05"}, "structure": {"cell": {"a": 5.766, "c": 10.722}, "sites": [["Li", "2a", 0, 0, 0], ["Al", "2c", 0, 0.5, 0.25], ["Br", "8g", 0.2429, 0.2748, 0.128]], "relaxed_in": "r²SCAN+rVV10", "starting_structure": "a calculated one from the Open Quantum Materials Database"}, "ground_state": {"method": "r²SCAN+rVV10", "program": "dft", "energy_above_hull_meV_per_atom": 7, "magnetic_order": "none"}, "notes_on_the_results": {"notes": ["Without the coupling, the valence edge at the zone-boundary point k = (0.5, 0.5, 0) has three levels within 378 meV. With it, the second pair of levels there lies 188 meV lower than the first, and the third 449 meV lower. The closest fit to one threefold level has a split-off energy of 212 meV. That doesn't count as a value, since levels so far apart may be unrelated, and fit by chance.", "Without the coupling, the conduction edge isn't a threefold level that lies clear of the other bands, so it gets no split-off energy.", "Spins at the valence edge: the band's two branches lie within 1 meV of each other. Near the zone-boundary point k = (0.5, 0.5, 0) they part by 2αk, with a linear coefficient α of 0.10 eV Å roughly along [3 −1 0] and under 0.05 across it. The spins mix Rashba's pattern with Dresselhaus's. Their component along any one axis makes up at most 87% of their squared length, with each direction of k weighted by its splitting squared. The points that are equivalent to it, or nearly, have other axes, and over them all the share is 47%. Rashba's pattern makes up 50% of the spins' squared length, with the same weights.", "Spins at the conduction edge: the band's two branches lie within 1 meV of each other. Near Γ they have no splitting that is linear in k, or one with a coefficient under 0.05 eV Å. The fit gives about 0.021, which is too small to be resolved here.", "The remaining notes are on the crystal's structure and ground state.", "The crystal lies 7 meV per atom above another structure of this formula, one built by analogy with a form of LiGaBr₄, in space group P2_1/c."]}, "run_times": {"this_property": ["r²SCAN single point, 2 runs (6 atoms): 5 s (245 k-points) and 7 s (4×4×4 k-mesh) on 4 vCPUs (AMD EPYC).", "r²SCAN single point with band energies, 2 runs (6 atoms, 4×4×4 k-mesh): 3 s (bands at 17 k-points) and 9 s (bands at 63 k-points) on 4 vCPUs (AMD EPYC).", "r²SCAN+SOC single point with band energies (6 atoms, 4×4×4 k-mesh, with a search for the band edges over many further k-points): 16 s on 16 vCPUs (AMD EPYC).", "Together these used 5.9 vCPU-minutes."]}}